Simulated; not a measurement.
{"formula": "MgZr4Cu", "space_group": "P4/mmm", "property": "relaxed structure and formation energy", "method": {"name": "r²SCAN", "program": "dft", "known_error": "On alloys and other crystals with few anions or none in our tests, it missed measured formation enthalpies by 0.05 eV per atom and volumes by 1.5% on average. Its competing phases and elements may have used one too. Put on one zero, their energies agreed within 0.13 meV per atom in nine of ten, but about one magnetic run in fifty ended in another state."}, "notes": ["A learned potential took the relaxation's first steps, and DFT finished it. No distortion of lower symmetry was looked for, except any that an order of spins or orbitals brings, so the crystal may be unstable against one.", "The hull is built from a list of measured and predicted phases of these elements, in the same method. Most of those were relaxed by a learned potential and then loosely by DFT, which in a few left the potential's cell as it was.", "In our tests the cohesive energies of 22 transition metals missed by 0.4 eV per atom on average, and a compound carries its elements' errors in proportion.", "The states at the Fermi level are averaged over about 0.1 eV.", "A label such as Zr1 counts that element's sites, in the structure's order.", "The formation energy is relative to hcp Mg, ω-Zr (lower in r²SCAN than its usual form) and fcc Cu.", "Our list of phases has no other structure of this formula, so none was compared."], "values": {"formation_energy_eV_per_atom": -0.06, "energy_above_hull_meV_per_atom": 12, "cohesive_energy_eV_per_atom": 4.79, "band_gap_eV": 0.0, "states_at_fermi_level_per_eV_per_atom": 0.65, "unenhanced_sommerfeld_coefficient_mJ_per_K2_per_mol_of_atoms": 1.52, "density_g_per_cm3": 5.89, "volume_Å3_per_atom": 21.27, "magnetic_order": "none", "dimensions_of_bonding": 3, "is_polar": false, "nearest_neighbours_Å": {"Zr–Cu": 2.84, "Zr–Zr": 3.14, "Mg–Mg": 3.17}, "neighbours": {"Mg": "4 Mg at 3.17 Å and 8 Zr at 3.29 Å [cuboctahedron]", "Zr1": "4 Cu at 2.84 Å and 9 Zr (4 at 3.14, 4 at 3.17 and 1 at 3.48 Å)", "Zr2": "8 Zr (4 at 3.14 and 4 at 3.17 Å) and 4 Mg at 3.29 Å [cuboctahedron]", "Cu": "8 Zr at 2.84 Å and 4 Cu at 3.17 Å [distorted cuboctahedron]"}, "lowest_mixture_of_other_formulas": [{"formula": "Zr2Cu", "space_group": "I4/mmm", "share_of_atoms": 0.5, "formation_energy_eV_per_atom": -0.128, "structure_is_from": "the Materials Project"}, {"formula": "MgZr", "space_group": "P4/nmm", "share_of_atoms": 0.333, "formation_energy_eV_per_atom": -0.023, "structure_is_from": "OQMD"}, {"formula": "Zr", "share_of_atoms": 0.167}], "energy_above_that_mixture_meV_per_atom": 12}, "structure": {"cell": {"a": 3.167, "c": 12.723}, "sites": [["Mg", "1a", 0, 0, 0], ["Zr", "2g", 0, 0, 0.3633], ["Zr", "2h", 0.5, 0.5, 0.1899], ["Cu", "1d", 0.5, 0.5, 0.5]], "relaxed_in": "r²SCAN", "before_relaxation": {"source": "a calculated one from the Alexandria database", "space_group": "P4/mmm", "cell": {"a": 3.166, "c": 12.811}, "sites": [["Mg", "1a", 0, 0, 0], ["Zr", "2g", 0, 0, 0.3618], ["Zr", "2h", 0.5, 0.5, 0.1887], ["Cu", "1d", 0.5, 0.5, 0.5]]}}, "notes_on_the_results": {"notes": ["The relaxed crystal is itself among the listed phases, one from Alexandria.", "No lower state came from starting with parallel or opposed spins."]}, "run_times": {"relaxation_and_ground_state": ["The learned potential PET-MAD, first guess at the structure, which DFT may not use (6 atoms): 15 s on 4 vCPUs (AMD EPYC).", "r²SCAN single point, 11 runs: from 6 s (6 atoms, 256 k-points, light settings) to 34 s (12 atoms, 128 k-points, spin-polarised, light settings) on 4 vCPUs (AMD EPYC), summing to 2.9 min.", "r²SCAN relaxation (6 atoms, 288 k-points, 6 steps): 18 s on 4 vCPUs (AMD EPYC).", "r²SCAN single point with band energies (6 atoms, 324 k-points, bands at 198 k-points): 14 s on 4 vCPUs (AMD EPYC).", "Together these used 15 vCPU-minutes."]}}